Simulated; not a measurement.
{"fragment": "Ti(CH3)Cl3", "formula": "TiCH3Cl3", "covered_by": "C2H5*, 9 in the cell, or 6.6 a nm²", "face": "γ-TiAl(110)", "about": "Part of a network of reactions for the thermal atomic layer deposition of TiAl on itself. The slab was cut from the crystal at rev-vdW-DF2's lattice (a = 2.808, c = 4.064 Å), and is 8.4 Å thick, with its lowest 57% of atoms held and Al outermost. Its indices are those of the usual four-atom cell, whose a is √2 times that one. In rev-vdW-DF2 it had the lowest surface energy, by only 1 to 3%, of 8 endings of 5 low-index faces that aren't polar, each in its smallest cell, at chemical potentials midway between those of the film's equilibria with its two neighbouring solids. In rev-vdW-DF2's tests of this slab with Cl, CO and an adatom, a finer k-mesh than the energies' moved an energy of adsorption by up to 0.02 eV (1.3%), a wider cell (where the site was the same) by 0.02 eV (1.4%), and more held layers by 0.09 eV (6.0%), where the percentages are of those energies' mean size. The film is taken to be this form of the crystal, though it may grow in another, or be amorphous. The clean slab has no moment in rev-vdW-DF2, but r²SCAN+rVV10 has a magnetic state that is 5 meV an atom lower, which isn't used.", "method": "Plane-wave PAW DFT in our DFT code. rev-vdW-DF2 made the structures and vibrations, from starts that learned potentials proposed, and r²SCAN+rVV10, optB88-vdW and RPBE are single points on those structures. optB88-vdW is close kin to rev-vdW-DF2, so their agreement shows little. RPBE has no dispersion, so it binds large fragments too weakly, to the slab and to each other. A star marks what is adsorbed. Energies are electronic, with no zero-point energy unless they say so. PET-MAD ran with D3 dispersion. The slab is Al48Ti36, with its lowest 48 atoms held, in a cell of 1.37 nm² by 30 Å, with a dipole correction. Its k-mesh is 2×2 shifted for structures and 3×3 for energies, which are extrapolated from a Gaussian smearing of 0.2 eV. Each energy had a search for lower electronic states. rev-vdW-DF2's also tested for a magnet, and the other methods have spin only where it found one. In a bond or a structure the slab's atoms are marked (s) and the layer's (l), and z is from the slab's highest atom under the layer alone. Atoms count as bonded within 1.22 times the sum of their covalent radii plus 0.1 Å, and hollows of different stacking aren't told apart. Wavenumbers are with the slab held still, so by the reduced mass the stretch of a bond to one of its atoms is too low, by up to about half where that atom is much the lighter. The layer is held still too, so the stretch of a heavy atom's bond to one of its light atoms can be several times too low. The layer's copies are spectators, and whatever the equation names is added to them. Every structure has that same count, which stay whole on the slab but are arranged anew, and its energy is taken against the layer alone, as its own search arranged it, which needn't be the lowest way. What is added can squeeze the spectators into the rest of a small cell, which can cost more than on a wide face at this coverage. Only a metal atom that is added, bare or in a complex, may bond to spectators, and not if one of its ligands is their like. Any other bond to one counts as another species, and so as another step. Whether such a layer would form, or last at a process's temperature, isn't tested here.", "the_layer_alone_in_rev-vdW-DF2": {"copies_by_their_bonds": {"C to 1 Al": 7, "C to 1 Al and 2 Ti; H to 1 Ti (×2)": 2}, "it_rebuilds_the_face": "It moves atoms of the slab by up to about 1.4 Å."}, "known_errors": ["Against 9 binding energies of H, O and small molecules on Ru, Rh and Ir, derived from measurements, the mean absolute error was 0.33 eV (29% of the mean size) in rev-vdW-DF2, 0.49 (43%) in r²SCAN+rVV10, 0.33 (29%) in optB88-vdW and 0.29 (25%) in RPBE. In rev-vdW-DF2, all of them were too strong. RPBE's error is mostly that of NH₃ and two alkanes, which it binds too weakly or not at all. In rev-vdW-DF2, 7 differences between them of over 0.2 eV (0.61 on average) were 25% off, and 100% had the right sign. So rev-vdW-DF2 missed our pass mark (0.2 eV and 25%, with differences under 50% off and 85% right in sign). Trends between faces are barely tested. No measured case had a halogen, a precursor or a large ligand, or was on Mo or a compound.", "In all 26 whole reactions that were checked against tabulated enthalpies (of metal halides, carbonyls and RuO₄), all four methods put the way from the gaseous precursor to the film too far uphill, by a mean 1.6 to 1.9 eV a molecule (47% to 57% of the mean size). Their spread doesn't show this error, and how it's shared among the steps is unknown.", "That check is of clean faces. Among spectators only two values were checked, water's binding among O on Ru and CO's barrier to burning among O on Rh (with 0.44 of a layer, against the measured 0.5), and the mean absolute error was 0.18 eV (20% of the mean size) in rev-vdW-DF2, 0.33 (37%) in r²SCAN+rVV10, 0.18 (21%) in optB88-vdW and 0.27 (30%) in RPBE. These are too few for a pass.", "A lower arrangement may exist. A fragment that is no step's reactant has seldom had such a start.", "Of 161 random states and tops on covered faces, a search twice as long from another seed found one lower by over 0.1 eV for 29 (18%), by 1.12 eV at most, and only a higher one for 25. It found one for 1 of the 2 that had none.", "In 14 random cases with no spin in the narrower cells, VASP's r²SCAN+rVV10 gave the saddles' heights over their two ends within 0.008 eV of this program's on average (1.0% of their mean size), and 0.04 eV at worst."], "search": "The learned potential PET-MAD relaxed 112 starts, and then 224 changes to the lowest. The starts brought the free molecule down onto the layer or into a hole in it, or took its poses from the clean face, so a lower form may lie behind a barrier. Some were set aside, as one of the slab's atoms left its site (18 starts); it broke up (5 starts). Another learned potential relaxed the lowest again. DFT relaxed 5 of the proposed structures.", "reaction": "Ti(CH3)Cl3(g) → Ti(CH3)Cl3*", "its_energy_eV": {"covered": {"rev-vdW-DF2": -0.47, "r²SCAN+rVV10": -0.48, "optB88-vdW": -0.65, "RPBE": 0.27, "range": "0.92 eV, 197% of their mean size (0.18 eV without RPBE)", "signs": "differ, but only by RPBE's"}, "clean": {"rev-vdW-DF2": -2.36, "r²SCAN+rVV10": -2.51, "optB88-vdW": -2.39, "RPBE": -1.13}}, "rise_from_the_clean_face_eV": {"rev-vdW-DF2": 1.89, "r²SCAN+rVV10": 2.03, "optB88-vdW": 1.74, "RPBE": 1.4, "range": "0.63 eV, 36% of their mean size (0.29 eV without RPBE)", "signs": "agree"}, "in_rev-vdW-DF2": {"bonded": "it lies clear of the slab", "bonded_on_the_clean_face": "Ti to 4 Al and 1 Ti; C to 1 Al; Cl to 1 Al (×3)", "bonds_to_the_slab_Å": "none, and the nearest contact is 4.46 Å", "own_bonds_Å": {"Ti1–C2": 2.05, "C2–H3": 1.1, "C2–H4": 1.1, "C2–H5": 1.1, "Ti1–Cl6": 2.21, "Ti1–Cl7": 2.19, "Ti1–Cl8": 2.2}, "bader_charge_e": -0.09, "bader_charges_e": {"Ti1": 1.86, "C2": -0.42, "H3": 0.01, "H4": 0.03, "H5": 0.03, "Cl6": -0.54, "Cl7": -0.53, "Cl8": -0.54}, "work_function_eV": {"the_layer_alone": 4.17, "with_it": 4.57}, "wavenumbers_cm-1": "22 23 32 40 42 46 108 109 125 150 155 168 357 432 438 518 526 536 1093 1348 1354 2919 3011 3012", "to_the_nearest_spectators_Å": ["H3–H(l) 2.59", "H4–H(l) 2.59", "Cl6–H(l) 2.90"], "structure_Å": "Ti1 0.00 0.00 5.44; C2 -0.55 1.75 4.52; H3 -0.83 1.54 3.48; H4 0.29 2.46 4.55; H5 -1.42 2.18 5.05; Cl6 1.80 -0.66 4.35; Cl7 0.38 0.53 7.53; Cl8 -1.71 -1.36 5.15; H(l) -2.62 3.08 2.41; H(l) 0.83 4.80 3.56; H(l) 1.72 0.49 1.69"}, "notes": ["Ti(CH3)Cl3* is bound differently on the clean face (Ti to 4 Al and 1 Ti; C to 1 Al; Cl to 1 Al (×3)), so the two faces' values are of unlike states."], "doubts": ["Some of these results are doubtful; see the notes after them."], "notes_on_the_results": {"doubts": ["Ti(CH3)Cl3*, with the layer, moves an atom of the slab by about 1.37 Å, so it doesn't simply lie on the face as that was cut.", "In rev-vdW-DF2 1 of 5 starts of Ti(CH3)Cl3* didn't stay as they were. The lowest of those became Ti(CH3)Cl2* + Cl*, 1.53 eV above the given state, which may be short-lived."]}, "run_times": ["a search for a fragment's layers with the learned potential PET-MAD (182 atoms): 8,131 s on 16 vCPUs (AMD EPYC).", "anneals by molecular dynamics, and relaxations with a learned potential, and not DFT (147 atoms): 135 s on one shared H100.", "relaxations with a learned potential, and not DFT, 2 runs (147 to 155 atoms): 2 to 4 s each on one shared H100.", "rev-vdW-DF2 relaxation of a slab in our DFT code, 9 runs (147 to 155 atoms): 289 to 1,532 s each on 16 vCPUs (AMD EPYC, Intel Xeon).", "rev-vdW-DF2 single point on a slab in our DFT code, with a search for lower electronic states, 7 runs (147 to 155 atoms): 41 to 1,896 s each on 16 vCPUs (AMD EPYC, Intel Xeon).", "a search for a fragment's poses with the learned potential PET-MAD (92 atoms): 930 s on 16 vCPUs (AMD EPYC).", "a search for a fragment's poses among spectators with the learned potential PET-MAD (155 atoms): 4,380 s on 16 vCPUs (AMD EPYC).", "r²SCAN+rVV10 single point on a slab in our DFT code, with a search for lower electronic states, 4 runs (147 to 155 atoms): 240 to 363 s each on 16 vCPUs (AMD EPYC, Intel Xeon).", "optB88-vdW single point on a slab in our DFT code, with a search for lower electronic states, 3 runs (147 to 155 atoms): 72 to 160 s each on 16 vCPUs (AMD EPYC, Intel Xeon).", "RPBE single point on a slab in our DFT code, with a search for lower electronic states, 3 runs (147 to 155 atoms): 66 to 249 s each on 16 vCPUs (AMD EPYC, Intel Xeon).", "rev-vdW-DF2 force constants of an adsorbate by finite differences in our DFT code, 2 runs (155 atoms): 657 to 1,540 s each on 16 vCPUs (Intel Xeon).", "rev-vdW-DF2 relaxation with a molecule's height held in our DFT code, with the learned potential PET-MAD choosing the steps, 2 runs (155 atoms): 531 to 679 s each on 16 vCPUs (AMD EPYC, Intel Xeon).", "optB88-vdW single point on a slab in our DFT code, with a search for lower electronic states (155 atoms): 257 s on 32 vCPUs (Intel Xeon).", "RPBE single point on a slab in our DFT code, with a search for lower electronic states (155 atoms): 821 s on 32 vCPUs (Intel Xeon)."]}